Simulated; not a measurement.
{"formula": "C20H34N2NiO4P2S4", "space_group": "P-1", "property": "effective masses", "method": {"name": "r²SCAN+rVV10 without spin–orbit coupling or phonons, as the bare bands' conductivity masses, averaged over each edge's carriers at 300 K", "program": "The DFT code and BoltzTraP2 26.3.1"}, "notes": ["A carrier's mass is the harmonic mean over directions.", "The distance to the next band is the least at one k-point, among the states within 0.1 eV of the edge.", "A density-of-states mass is that of one band with both spins which would hold as many carriers.", "The moments are held in their order, which a real crystal may have lost at 300 K. Another order, even of nearly the same energy, can halve or double a heavy mass.", "Values are capped at 50 mₑ. A heavier mass is only rough, and the interpolation's noise can make it far too light.", "Coordinates of k are in the reciprocal axes of the conventional cell.", "The remaining notes are on the crystal's structure and ground state.", "Without a U, the gap in r²SCAN+rVV10 of a compound with moments on an open d shell can be several times too narrow.", "r²SCAN+rVV10 can choose the wrong magnetic order, or give one to a crystal that really has none."], "caution": "Some of these results are doubtful; see the notes after them.", "values": {"electron_mass_mₑ": 32, "electron_masses_by_direction_mₑ": {"at 3° from a": 12, "at 16° from the normal to the ab plane": "over 50", "at 18° from the normal to the ac plane": "over 50"}, "electron_density_of_states_mass_mₑ": 7.7, "effective_density_of_conduction_states_at_300_K_per_cm3": 5.3e+20, "conduction_bottom_at": "zone-boundary point k = (0, 0, 0.5)", "distance_to_the_next_conduction_band_of_its_spin_eV": 0.2, "distance_to_the_conduction_bottom_of_the_other_spin_eV": 0.52, "hole_mass_mₑ": 11, "hole_masses_by_direction_mₑ": {"along a": 4.4, "at 2° from the normal to the ac plane": 35, "normal to the ab plane": "over 50"}, "hole_density_of_states_mass_mₑ": 4.9, "effective_density_of_valence_states_at_300_K_per_cm3": 2.7e+20, "valence_top_at": "zone-boundary point k = (0.5, 0.5, 0.5)", "distance_to_the_next_valence_band_of_its_spin_eV": 0.36, "distance_to_the_valence_top_of_the_other_spin_eV": 0.66}, "structure": {"cell": {"a": 8.26, "b": 9.006, "c": 9.567, "alpha": 85.92, "beta": 83.73, "gamma": 71.14}, "sites": [["N", "2i", 0.0719, 0.145, 0.1238], ["H", "2i", 0.0677, 0.4889, 0.7565], ["H", "2i", 0.1357, 0.6621, 0.9172], ["H", "2i", 0.1041, 0.5422, 0.4205], ["H", "2i", 0.1063, 0.8915, 0.6264], ["H", "2i", 0.1585, 0.9496, 0.4512], ["H", "2i", 0.3212, 0.457, 0.3585], ["H", "2i", 0.2207, 0.3272, 0.9173], ["H", "2i", 0.2879, 0.9673, 0.177], ["H", "2i", 0.3109, 0.6653, 0.4944], ["H", "2i", 0.2355, 0.3684, 0.5049], ["H", "2i", 0.3735, 0.123, 0.3404], ["H", "2i", 0.405, 0.7108, 0.6371], ["H", "2i", 0.4606, 0.7701, 0.462], ["H", "2i", 0.413, 0.1743, 0.95], ["H", "2i", 0.3932, 0.4626, 0.7522], ["H", "2i", 0.4154, 0.6878, 0.2085], ["H", "2i", 0.459, 0.437, 0.9248], ["Ni", "1a", 0, 0, 0], ["C", "2i", 0.0242, 0.7051, 0.8578], ["C", "2i", 0.0138, 0.3905, 0.2321], ["C", "2i", 0.1585, 0.3318, 0.3069], ["C", "2i", 0.2107, 0.9049, 0.5512], ["C", "2i", 0.212, 0.0884, 0.1946], ["C", "2i", 0.2057, 0.4308, 0.4039], ["C", "2i", 0.2595, 0.1763, 0.2855], ["C", "2i", 0.3565, 0.7533, 0.5352], ["C", "2i", 0.3512, 0.2649, 0.8731], ["C", "2i", 0.4532, 0.3755, 0.8322], ["P", "2i", 0.2253, 0.076, 0.7566], ["O", "2i", 0.2734, 0.0251, 0.5976], ["O", "2i", 0.3409, 0.1892, 0.7472], ["S", "2i", 0.0233, 0.8076, 0.2017], ["S", "2i", 0.2999, 0.8967, 0.8943]], "relaxed_in": "r²SCAN+rVV10", "starting_structure": "a measured one from the Crystallography Open Database"}, "ground_state": {"method": "r²SCAN+rVV10", "program": "dft", "energy_above_hull_meV_per_atom": 137, "magnetic_order": "ferromagnetic", "kind_of_order_is_decided_in_this_method": false}, "notes_on_the_results": {"notes": ["Electrons, whose edge lies at the zone-boundary point k = (0, 0, 0.5): 12.5 mₑ at 3° from a, 130 at 16° from the normal to the ab plane and 210 at 18° from the normal to the ac plane, with a harmonic mean of 32.4. Their density-of-states mass, that of one band with both spins which would hold as many carriers as all their valleys do, is 7.68 mₑ. At the edge's own wavevector, the next band of its spin lies 0.36 eV higher. Among the states within 0.1 eV of the edge, that vertical distance falls to about 0.20 eV. The other spin's edge lies about 0.52 eV higher.", "Holes, whose edge lies at the zone-boundary point k = (0.5, 0.5, 0.5): 4.40 mₑ along a, 35.4 at 2° from the normal to the ac plane and 140 normal to the ab plane, with a harmonic mean of 11.4. Their density-of-states mass, that of one band with both spins which would hold as many carriers as all their valleys do, is 4.89 mₑ. At the edge's own wavevector, the next band of its spin lies 0.57 eV lower. Among the states within 0.1 eV of the edge, that vertical distance falls to about 0.36 eV. The other spin's edge lies about 0.66 eV lower.", "The gap of these bands, 2.07 eV, is well under HSE06's, 3.56, but HSE06 can overstate the gaps of such compounds, so either may be the nearer.", "The remaining notes are on the crystal's structure and ground state.", "Its volume ends 9% smaller than in the measured structure from which it began. The calculation leaves out thermal and zero-point expansion.", "The magnetic order is undecided, since the lowest states are too close to rank with confidence. The spins lie 8.3 Å or more apart and hardly couple, so they would be paramagnetic at all but the lowest temperatures.", "The gap depends on the order: in r²SCAN+rVV10 and on the same k-points, another state, with opposed spins and no net moment, has a gap that is 0.08 eV wider."], "on_the_method": {"known_error": "We have no test on magnets or on crystals of molecules or on bands as narrow as its electrons' and holes', whose masses depend strongly on the functional, and whose real carriers often hop as small polarons."}}, "run_times": {"this_property": ["r²SCAN+rVV10 single point with band energies, 4 runs (67 atoms, 64 k-points, spin-polarised): from 64 s (bands at 187 k-points) to 2.2 min (bands at 46 k-points) on 16 vCPUs, summing to 6.6 min.", "BoltzTraP2, band interpolation and Boltzmann transport (67 atoms, 4 bands, 193 irreducible k-points): 3 s on 4 vCPUs (AMD EPYC).", "Together these used 1.8 vCPU-hours."]}}